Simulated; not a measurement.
{"material": "amorphous Sn₂₉In₂₈Zn₂₅Ga₁₈ oxide", "nominal_atomic_percent": {"Ga": 7.14, "In": 11.11, "O": 60.32, "Sn": 11.51, "Zn": 9.92}, "how_its_cells_were_made": "The learned potential PET-MAD-S 1.6 cooled 6 melts of about 99 atoms (starting temperature 3500 to 4100 K) at 78 to 90 K/ps, with its pressure corrected to DFT's, to 45% of their starting temperature, and then to 300 K in a few ps. VASP, in r²SCAN+rVV10 without spin, then relaxed each glass's atoms and volume at 0 K. Springs kept the hot anions from pairing. So fast a quench leaves more disorder than a real glass has, and the composition may really crystallise or unmix.", "cell": "Number 1 of 6. One cell's values scatter about the glass's.", "atoms_in_the_cell": {"Ga": 7, "In": 11, "O": 61, "Sn": 12, "Zn": 10}, "structure": {"method": "A learned potential's quench, last relaxed in r²SCAN+rVV10 by our DFT code.", "cubic_cell_side_angstrom": 10.882, "positions_angstrom": {"Ga": [[4.21, 0.53, 8.79], [2.66, 7.11, 1.09], [3.86, 6.24, 4.97], [5.01, 0.63, 5.66], [4.31, 4.39, 2.45], [7.36, 9.23, 7.35], [1.63, 8.97, 9.35]], "In": [[0.41, 9.47, 1.81], [7.87, 9.46, 2.19], [10.32, 10.38, 4.89], [2.44, 5.89, 8.67], [7.78, 4.75, 1.45], [5.93, 7.09, 2.12], [3.32, 9.6, 3.23], [3.64, 3.21, 10.59], [5.71, 8.73, 4.88], [9.65, 0.38, 8.03], [1.23, 0.98, 10.57]], "O": [[6.34, 10.3, 6.14], [5.47, 10.06, 3.07], [2.28, 4.19, 7.07], [1.15, 10.54, 3.58], [2.06, 8.22, 2.43], [9.9, 6.7, 6.12], [1.89, 2.66, 1.18], [6.01, 5.03, 2.82], [0.75, 6.45, 0.97], [2.62, 7.58, 10.18], [9.04, 7.47, 8.66], [2.2, 2.33, 4.6], [8.93, 10.84, 3.24], [10.08, 3.77, 0.73], [7.15, 5.14, 7.92], [3.18, 5.24, 1.24], [3.79, 10.14, 5.21], [9.08, 9.5, 6.53], [5.49, 1.94, 4.38], [9.58, 8.54, 1.11], [1.64, 9.89, 0.08], [7.25, 8.01, 3.51], [4.29, 7.58, 6.27], [7.61, 3.86, 10.44], [0.69, 4.59, 3.12], [10.12, 1.15, 6.2], [10.68, 4.01, 5.62], [1.28, 7.47, 8.09], [0.9, 9.04, 5.97], [10.23, 8.28, 3.73], [10.43, 2.18, 3.38], [4.51, 7.82, 0.84], [0.08, 0.71, 1.39], [5.08, 4.99, 6.05], [10.18, 4.43, 8.55], [4.42, 6.49, 8.82], [6.22, 8.22, 8.51], [4.65, 3.93, 8.88], [4.46, 7.45, 3.65], [7.4, 6.6, 0.7], [8.8, 1.3, 10.76], [2.01, 6.22, 5.26], [2.91, 1.57, 9.56], [8.08, 3.85, 5.23], [1.86, 4.31, 9.94], [5.83, 1.7, 9.58], [3.24, 9.62, 8.41], [8.97, 5.73, 3.1], [7.85, 10.49, 8.68], [8.14, 3.1, 2.61], [0.08, 9.76, 8.67], [6.93, 0.83, 1.5], [4.79, 2.89, 1.47], [0.04, 1.88, 9.09], [3.55, 4.58, 4.06], [7.09, 7.57, 6.15], [5.02, 10.31, 10.08], [8.26, 2.46, 8.15], [4.45, 1.5, 7.16], [3.29, 0.64, 2.32], [7.2, 9.27, 0.26]], "Sn": [[10.43, 8.21, 7.38], [1.68, 4.22, 4.96], [4.6, 8.35, 9.75], [1.48, 1.55, 2.94], [9.11, 1.5, 1.93], [9.4, 3.1, 9.84], [9.63, 3.99, 3.89], [6.97, 0.22, 10.37], [5.24, 1.15, 2.53], [1.06, 4.51, 1.08], [5.79, 6.52, 7.34], [6.57, 3.42, 8.82]], "Zn": [[9.21, 2.85, 6.44], [8.63, 7.21, 4.7], [0.93, 3.42, 8.19], [6.26, 3.94, 4.68], [10.12, 6.94, 2.13], [9.03, 5.71, 7.67], [8.4, 7.88, 10.4], [0.69, 7.43, 4.76], [4.06, 3.42, 7.05], [2.79, 9.03, 6.55]]}}, "density": {"method": "The volume that VASP's r²SCAN+rVV10 gave after the learned potential's quench.", "known_error": "It was 4% from the measured density (root mean square) in 45 oxide glasses and dense films.", "g_per_cm3": 6.19}, "thermal_conductivity": {"method": "Calculated by the harmonic theory of Allen and Feldman, in r²SCAN+rVV10 without spin, by our plane-wave PAW DFT code. That relaxed the cell's atoms again at its volume, to 0.003 eV/Å, and found its force constants by perturbation theory, at 500 eV and Γ. They were interpolated to 4×4×4 wavevectors, with the long-ranged forces of the Born charges. A mode's diffusivity sums its couplings to the others by the heat flux, and we gave that sum's delta function a Gaussian's standard deviation of 1 meV, which is four spacings of the lower half of the modes. The modes have Bose–Einstein statistics, and the structure is frozen at every temperature. Anharmonicity, the long free paths of sound waves, any electrons' heat and a film's interfaces are left out.", "known_error": "It usually reads low, and it failed its check on films. For about 55 bulk oxide glasses at room temperature, it gave a median 0.8 of the measured value, and 0.65 to 1.1 for eight in ten. About a quarter of those were measured as diffusivities, which we multiplied by our own heat capacities. For 19 oxide and nitride films the median was 0.8 too, but that range was 0.5 to 1.6, and it predicted the changes between one laboratory's films no better than assuming none. In–Zn and In–Ga–Zn oxides read 0.45 to 0.75, and no oxide of Hf or Zr could be checked. Other temperatures are nearly unchecked, and the cold values can be much lower still, as Si₃N₄'s was at 100 K.", "at_300_k_w_per_m_k": 0.754, "along_x_y_and_z_at_300_k_w_per_m_k": [0.758, 0.753, 0.75], "by_temperature_w_per_m_k": {"100 K": 0.41, "150 K": 0.544, "200 K": 0.639, "250 K": 0.707, "300 K": 0.754, "400 K": 0.812, "500 K": 0.844, "600 K": 0.863}}, "dielectric_response": {"method": "Perturbation theory in r²SCAN+rVV10 by our DFT code, on a shifted 2×2×2 mesh, with the ions' part from the harmonic modes at Γ. One soft mode can dominate that part in a cell.", "known_error": "These weren't themselves checked against measurements. In 356 oxide cells both constants were a median 2% above those of a method in VASP, whose static constant erred by about 25% against measured oxides. That one was 1.6 to 1.8 times too high for five of nine films with much La or Zr, and only 0.4 to 0.6 of the four highest measured constants, those of Nb₂O₅, SrTa₂O₆, LaLuO₃ and a bismuth borate.", "electronic_dielectric_constant": 4.13, "static_dielectric_constant": 13.6, "mean_born_charges_e": {"Ga": 3.01, "In": 3.25, "O": -2.07, "Sn": 3.96, "Zn": 2.2}}, "run_times": ["r²SCAN+rVV10 relaxation, perturbation theory with a field and Allen–Feldman sums in our DFT code (101 atoms): 746 s on 16 vCPUs (AMD EPYC)."]}